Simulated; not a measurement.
{"formula": "ScMnAl", "space_group": "Imma", "property": "vacancy", "of": {"defect": "Mn vacancy", "charge": 0}, "method": {"name": "r²SCAN supercell, relaxed in a fixed cell", "program": "dft", "known_error": "In 25 pure metals the vacancy's energy was 0.3 eV from the measured one on average and up to 1.1 eV off; no alloy or metallic compound was checked, and of magnetic compounds only two oxides, whose O vacancies were 0.3 and 0.9 eV too high."}, "notes": ["It is in an antiferromagnetic supercell of 48 atoms that repeats every 10.5 Å.", "In the compound the chemical potential of Mn is at most its element's, and wherever it is lower, the vacancy costs less by as much.", "The remaining notes are on the crystal's structure and ground state.", "r²SCAN can give a metal moments that are too large, or that the real one lacks, and can choose the wrong order.", "r²SCAN's large moments on Mn made several metals' volumes over 5% too large in our tests."], "caution": "The crystal's structure or ground state is in some doubt; see the notes after the results.", "values": {"formation_energy_with_its_atom_put_in_its_element_eV": 1.75, "the_same_with_no_atom_moved_eV": 1.88, "element_as": "antiferromagnetic δ-Mn (space group Im-3m, lower in r²SCAN than its usual form)", "change_of_net_moment_muB": 3.2}, "structure": {"cell": {"a": 5.238, "b": 5.385, "c": 7.494}, "sites": [["Sc", "4e", 0, 0.25, 0.6229], ["Mn", "4c", 0.25, 0.25, 0.25], ["Al", "4a", 0, 0, 0]], "relaxed_in": "r²SCAN", "starting_structure": "a calculated one from the Alexandria database"}, "ground_state": {"method": "r²SCAN", "program": "dft", "energy_above_hull_meV_per_atom": 12, "magnetic_order": "antiferromagnetic"}, "notes_on_the_results": {"notes": ["Relaxing moves the nearest atoms: 2 Mn by under 0.01 Å; 4 Al by 0.01 Å outwards; 6 Sc by 0.07 Å outwards on average.", "A learned potential (PET-OMat) gave DFT its first guess, and found no other low minimum by pushing the atoms around this vacancy.", "The remaining notes are on the crystal's structure and ground state.", "The crystal lies 12 meV per atom above another structure of this formula, one from our own calculations in space group P4_122.", "Against the structure on which the magnetic orders were first compared, the lowest one's relaxation strains the crystal by up to 3.7%."]}, "run_times": {"this_property": ["The learned potential PET-OMat, relaxations of a supercell with a vacancy (47 atoms, 1 defect position): 45 s on 16 vCPUs (AMD EPYC).", "r²SCAN relaxation in a fixed cell, 2 runs (3×3×3 k-mesh, spin-polarised): 48 s (47 atoms, 5 steps) and 49 s (48 atoms, 4 steps) on 16 vCPUs (AMD EPYC).", "r²SCAN single point, 3 runs (spin-polarised): from 16 s (6 atoms, 1,536 k-points) to 3.5 min (47 atoms, 192 k-points) on 16 vCPUs (AMD EPYC), summing to 4.4 min.", "r²SCAN single point (6 atoms, 6×6×6 k-mesh, spin-polarised): 16 s on 4 vCPUs (Intel Xeon).", "Together these used 1.8 vCPU-hours.", "Its runs, timed or not, include those on the perfect crystal, but not any shared ones behind its element's energy."]}}